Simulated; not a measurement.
{"formula": "FeIr3", "space_group": "Pm-3m", "property": "dilute substitutional solute", "of": {"solute": "Si"}, "method": {"name": "r²SCAN supercell, relaxed in a fixed cell and corrected for its strain", "program": "dft", "known_error": "In pure non-magnetic metals, plain r²SCAN missed 22 measured heats of solution by 0.13 eV on average and up to 0.5, 32 changes of volume by 0.6 Å³ and up to 3.8, with transition metals' the worst, and 18 bindings with a vacancy by 0.07 eV and up to 0.2, and all three heats at saturation were 0.3 to 0.7 eV too high; no compound was checked; no magnet was checked in this functional."}, "notes": ["One atom of Si took the place of one of Ir or Fe in an antiferromagnetic supercell of 64 atoms that repeats every 10.7 Å, and the atoms were relaxed in the fixed cell. Each of three unlike sites was calculated.", "The values leave out spin–orbit coupling.", "The remaining notes are on the crystal's structure and ground state.", "A real form can lie above another if it is made at high pressure or temperature. DFT can also misrank two forms, as r²SCAN puts rutile above anatase, and hcp Co above bcc.", "r²SCAN puts the magnetic metals Cr, Fe and Co too low in energy beside many of their compounds, so one that has been made can seem unstable, most of all where that element is among its competing phases.", "r²SCAN can give a metal moments that are too large, or that the real one lacks, and can choose the wrong order."], "caution": "The crystal's structure or ground state is in some doubt; see the notes after the results.", "values": {"replaces": "Ir", "heat_of_solution_from_its_element_eV": -0.66, "chemical_potential_of_the_replaced_atom_for_that_heat_from_its_element_eV": -0.03, "heat_of_solution_at_saturation_eV": 1.0, "change_of_volume_Å3_per_solute_atom": -1.5}, "structure": {"cell": {"a": 3.806}, "sites": [["Fe", "1a", 0, 0, 0], ["Ir", "3c", 0, 0.5, 0.5]], "relaxed_in": "r²SCAN", "starting_structure": "a calculated one from the Materials Project"}, "ground_state": {"method": "r²SCAN", "program": "dft", "energy_above_hull_meV_per_atom": 31, "magnetic_order": "antiferromagnetic"}, "notes_on_the_results": {"notes": ["Its heat of solution on Ir is −0.66 eV, counted from Si (space group Fd-3m), so dissolving it gives off heat. By these energies the host lies above a mixture of other phases, and so can't grow in equilibrium. The conditions that those would set stand in for its growth, with a chemical potential, counted from the element at 0 K, of −0.03 eV for Ir. The heat would be −0.62 eV on Ir and −0.51 eV on Fe. At saturation the heat on Ir is 1.00 eV, with chemical potentials, counted from the elements at 0 K, of −1.66 eV for Si and −0.03 eV for Ir, in equilibrium with solid FeIr₇ from Alexandria, solid FeIr (structure by analogy) and solid Ir₃Si₂ (structure by analogy). That heat depends on how stable solid FeIr₇, solid FeIr and solid Ir₃Si₂ really are, for which only a predicted structure was used. The higher the heat at saturation, the less dissolves. The host lies 31 meV per atom above its competing phases of other formulas, and is taken as level with them for the chemical potentials, which is a convention: setting them by the host and some of those phases could move a heat by many times that much.", "With the Si on Ir, relaxing moves the nearest atoms: 8 Ir by 0.03 Å inwards; 4 Fe by 0.05 Å outwards. The Si stays on the site, and as nearest neighbours has 8 Ir at 2.65 Å and 4 Fe at 2.75 Å. By the cell's stress and the host's bulk modulus, each atom of Si would shrink the crystal by 1.5 Å³, or 11% of a mean atom's volume. The Si itself has next to no moment. The cell has a net moment of 0.22 μB.", "On Ir the Si would change the volume by −1.7 Å³, and has 8 Ir at 2.65 Å and 4 Fe at 2.75 Å. On Fe it would change the volume by +0.0 Å³, and has 12 Ir at 2.67 to 2.71 Å.", "No site between the atoms was calculated. Each cell was relaxed again after the Si had been pushed 0.3 Å off its place, so that no symmetry could hold it. That gained no more than 0.02 eV. A lower form may still have been missed. Zero-point motion and the entropy of vibrations are left out.", "The remaining notes are on the crystal's structure and ground state.", "Another structure of this formula, one from the Materials Project in space group I4/mmm, lies 16 meV per atom below the crystal.", "In its magnetic order, a distortion strains the crystal by up to 0.6%, which is averaged out in the structure that is given."]}, "run_times": {"this_property": ["Choice of a supercell: 3 s on 16 vCPUs (AMD EPYC).", "r²SCAN single point (8 atoms, 1,536 k-points, spin-polarised): 13 s on 16 vCPUs (Intel Xeon).", "r²SCAN single point, 5 runs (spin-polarised): from 13 s (8 atoms, 1,536 k-points) to 5.8 min (64 atoms, 192 k-points) on 16 vCPUs (AMD EPYC), summing to 10 min.", "r²SCAN relaxation in a fixed cell, 9 runs (64 atoms, 16 k-points, spin-polarised): from 32 s (3 steps) to 3.0 min (5 steps) on 16 vCPUs (AMD EPYC), summing to 12 min.", "Together these used 6.1 vCPU-hours.", "Its runs, timed or not, include those on the perfect crystal, but not any shared ones behind its elements' energies and its competing phases."]}}